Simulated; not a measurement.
{"formula": "Bi2MgHfO6", "space_group": "P2_1/c", "property": "lattice thermal conductivity", "of": {"temperature_K": 600}, "method": {"name": "the phonons' Boltzmann equation with three-phonon, four-phonon and isotope scattering, and wave-like tunnelling between branches, on forces from r²SCAN", "program": "The DFT code, phono3py 4.13 and FourPhonon 1.3, with our own scripts for the force constants", "known_error": "In our tests near 300 K, some in PBEsol, crystals that were too anharmonic for this method or had imaginary modes came out at 0.3 to 4 times the measured value."}, "notes": ["The crystal is taken as perfectly ordered, and any mixing of its elements on one kind of site, as in a solid solution, would usually lower the conductivity, and greatly if their masses differ widely.", "Wavevectors q are in the reciprocal axes of the conventional cell.", "The vibrations are calculated without spin–orbit coupling, which can shift them with such heavy atoms.", "The remaining notes are on the crystal's structure and ground state.", "With spin–orbit coupling a gap in r²SCAN is usually too narrow, so it needn't be nearer the real one than the gap without."], "caution": "Some of these results are doubtful; see the notes after them.", "values": {"conductivity_W_per_m_K": null}, "structure": {"cell": {"a": 5.535, "b": 5.847, "c": 9.692, "beta": 124.5}, "sites": [["Bi", "4e", 0.241, 0.0409, 0.7506], ["Mg", "2a", 0, 0, 0], ["Hf", "2d", 0.5, 0, 0.5], ["O", "4e", 0.1339, 0.1878, 0.4473], ["O", "4e", 0.2653, 0.6951, 0.4455], ["O", "4e", 0.3642, 0.0343, 0.2507]], "relaxed_in": "r²SCAN", "starting_structure": "a calculated one from the Alexandria database"}, "ground_state": {"method": "r²SCAN", "program": "dft", "energy_above_hull_meV_per_atom": 48, "magnetic_order": "none"}, "notes_on_the_results": {"notes": ["The conductivity isn't settled, since at 600 K the calculated widths of its phonons are on average 12.1% of their frequencies, and we trust this perturbation theory only up to 8%. The fitted force constants give no imaginary phonon.", "The solution itself came to 1.28 W/(m K), as a mean over directions. That and the figures below may be far off, and count as no values. In our tests, crystals that were too anharmonic mostly came out at 0.4 to 0.9 times their measured conductivities, but CuI at 4 times. The force constants were fitted to the forces in 70 randomly displaced supercells, with Born charges found by perturbation theory with r²SCAN.", "By direction, the solution came to 1.31 W/(m K) along a, 1.23 along b and 1.28 along c, and its principal values are 1.23, 1.27 and 1.33. The lowest lies along b.", "The heat capacity is 3.04 MJ/(m³ K). In displacements as large as classical thermal motion's, the cubic forces are 22% of the harmonic ones. The strongest bonds set that figure, which says little of a loosely held atom. Over all the modes, most of which carry little heat, the phonons' widths are on average 12.1% of their frequencies. Four-phonon collisions make 30% of the scattering of those that carry the heat.", "Half of the heat is carried by phonons below 41 cm⁻¹, and nine tenths below 244, in a spectrum that reaches 655 and whose widest gap runs from 607 to 643. Half is carried by free paths of over 9.1 nm, in modes that hold 0.36% of the heat capacity. Half is carried by phonons that are faster than 2.2 km/s, and half by those that live longer than 3.9 ps. These medians follow whichever modes still carry the heat, so more scattering can raise them.", "By frequency, in steps of 50 cm⁻¹ from zero, the shares of the heat are 58, 16, 7, 4, 5, 3 and 2%, with 4% above 350. By branch, counted from the lowest at each wavevector, the first 6 carry 19, 25, 20, 1, 1 and 1%, and the other 54 together 33%.", "These are the 8 modes with the largest shares of the heat on this mesh of 315 wavevectors, each with its number of equivalent wavevectors, its frequency, speed and lifetime, and their joint share: branch 3 at q = (1/9, 0, −1/5), ×2, 39 cm⁻¹, 4.7 km/s, 7.1 ps, 4.7%; branch 1 at q = (0, 0, 1/5), ×2, 24 cm⁻¹, 2.7 km/s, 16 ps, 3.7%; branch 3 at q = (0, 1/7, 0), ×2, 39 cm⁻¹, 4.5 km/s, 4.9 ps, 3.6%; branch 2 at q = (0, 0, 1/5), ×2, 24 cm⁻¹, 2.7 km/s, 15 ps, 3.6%; branch 3 at q = (1/9, 0, 0), ×2, 41 cm⁻¹, 4.7 km/s, 5.0 ps, 3.5%; branch 2 at q = (1/9, 1/7, 0), ×4, 31 cm⁻¹, 2.3 km/s, 9.4 ps, 2.9%; branch 2 at q = (1/9, 1/7, −1/5), ×4, 30 cm⁻¹, 2.4 km/s, 8.6 ps, 2.9%; branch 3 at q = (0, 0, 1/5), ×2, 39 cm⁻¹, 4.1 km/s, 5.1 ps, 2.8%. The modes nearest Γ also stand for the longer waves that the mesh misses, so their shares, and those of the lowest frequencies, depend on the mesh. The four-phonon rates are sampled at random, so the lifetime and share of a mode that is scattered mostly that way can be far off.", "It would be 23% higher without four-phonon scattering, the same with one isotope of each element, and the same by relaxation times. Tunnelling between modes gives 56% of it, or 0.72 W/(m K), which is left out of the shares of the heat above. Our own correction for the longest sound waves, which phono3py's mesh samples poorly, gives 8% of the conductivity. In grains of 100 nm, whose walls scatter every phonon, it is 1.21 W/(m K), or 95% as much. That includes 0.72 W/(m K) of tunnelling, which was calculated again with the walls' scattering added to the modes' widths. Of the heat in those grains, tunnelling aside, half is carried below 44 cm⁻¹ and nine tenths below 256, and the lowest three branches carry 59%. With tunnelling, the conductivity within such a grain is 1.23 W/(m K) along a, 1.18 along b and 1.19 along c. Tunnelling isn't calculated again for the mean values without four-phonon scattering and with one isotope of each element, but is held at 0.72 W/(m K).", "By the fitted force constants, the lowest optical mode at Γ is 61 cm⁻¹, moving the atoms mostly along b, with 69% of its kinetic energy on Bi and 28% on Hf; and the lowest mode of the waves that double the cell, at q = (1/2, 1/2, 1/2), is 31 cm⁻¹, with 71% of its kinetic energy on Bi and 20% on Hf. Under 40 cm⁻¹ the fit can be off by tens of cm⁻¹, and can hide a weak instability. A mode can be low because its atoms are heavy, so these shares needn't show which atom is held most loosely.", "At 600 K its phonons are strongly damped. Heat then also shifts their frequencies, which is left out, and can change the value by a third or more.", "A separate calculation of its harmonic spectrum, by frozen waves, found no imaginary mode at its own wavevectors.", "The remaining notes are on the crystal's structure and ground state.", "Without spin–orbit coupling, a wide gap in r²SCAN of an oxide of Bi is typically within about 10% of the measured edge of absorption."]}, "run_times": {"this_property": ["Drawing of randomly displaced supercells: 2 s on 4 vCPUs (Intel Xeon).", "r²SCAN single point, 74 runs: from 6 s (60 atoms, 6 k-points) to 49 s (100 atoms, 2×2×2 k-mesh) on 16 vCPUs, summing to 20 min.", "r²SCAN DFPT permittivity and Born charges with their ground state (20 atoms, 36 k-points, further k-points of its own for the field's response): 15 s on 16 vCPUs (AMD EPYC).", "phono3py and FourPhonon, phonon Boltzmann transport with three-phonon scattering and randomly sampled four-phonon processes, after a fit of force constants to given forces (20 atoms, 315 three-phonon q-points): 5.0 min on 16 vCPUs (Intel Xeon).", "Together these used 6.7 vCPU-hours."]}}